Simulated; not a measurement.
{"material": "amorphous SiO₂/largely crystalline HfO₂ with an oxide layer of 50% P and 50% Zr", "family": "dipole layers between amorphous silica and largely crystalline hafnia", "design": {"dopant": "Zr", "codopant": "P", "share": 50}, "added_cations_1e14_per_cm2": {"P": 3.63, "Zr": 3.63}, "method": "Learned potentials made this structure. NEP89 quenched the two films, and PET-MAD relaxed them, and then, with every mass set to 25 u, melted the middle of the stack at 5000 K, held it at 3200 K for 4.5 ps, cooled it to 1400 K in 9 ps and then to 100 K, and relaxed it. r²SCAN at 500 eV (PAW, Γ point, dipole correction) then relaxed it for up to 12 steps, towards 0.12 eV/Å. Atoms tagged 0 stayed where the potentials put them, and those tagged 2 moved as one body. The undoped stacks' and crystalline oxides' values were calculated beforehand in the DFT code, with the same PAW files. A threshold shift is the vacuum step of a blank, which is the same stack with a layer of HfO₂, less this stack's. In trials with P alone, no chain of bonds joined the silica to the hafnia in 3 of 16 cells. The shift of such a cell is that of two separate faces with the oxide between them, and not of a bonded gate stack.", "check_against_measurements": "This method missed its check: for six elements, differences between mean shifts were 0.32 V off, where 0.25 was allowed and predicting no change gives 0.44. That supports a large change's direction, and not its size. The other quantities are unchecked. No measured shift was compared for P. No measured shift was compared for Zr.", "limits": "There is no silicon channel, gate metal or fixed charge, and the layer was put at the interface by hand. The potentials have no explicit long-range electrostatics. PET-MAD's energies favour large dipoles more than r²SCAN's do, so it probably exaggerates differences between layers. The slab's free faces can set its gap. The melt's height is fixed by an assumed volume for each oxide, which the added thickness mostly repeats.", "note": "This is one small glass. Its step scatters from glass to glass by 0.6 to 1.2 V, depending on the layer, so only the mean of many is a prediction. A state's shares are as the DFT code divides it among the atoms, and another division would give other shares.", "zero_of_the_shifts": "The blank only adds HfO₂ to HfO₂, which should shift nothing, yet its vacuum step lies 0.26 ± 0.05 V from that of the stack with no layer, for an unknown cause. So the zero of these shifts is unsure by about that much, and those from the blank were mostly more negative than the measured ones.", "threshold_shift_of_all_cells_V": {"mean": -0.347, "standard_error": 0.082, "cells": 127, "mean_from_the_stack_with_no_layer": -0.082}, "r2SCAN": {"vacuum_step_hafnia_less_silica_eV": 0.021, "slab_gap_eV": 3.838, "highest_filled_state_shares": {"O": 0.95, "Si": 0.0, "Hf": 0.05, "P": 0.0, "Zr": 0.0}, "lowest_empty_state_shares": {"O": 0.39, "Si": 0.04, "Hf": 0.04, "P": 0.01, "Zr": 0.52}, "threshold_shift_V": -1.123, "largest_force_left_eV_per_angstrom": 0.113, "dopants": {"P": {"effective_coordination_number": 3.94, "oxygen_bond_angstrom": 1.537, "share_of_its_oxygens_on_Si": 0.12, "share_of_its_oxygens_on_Hf": 0.56}, "Zr": {"effective_coordination_number": 4.23, "oxygen_bond_angstrom": 1.995, "share_of_its_oxygens_on_Si": 0.06, "share_of_its_oxygens_on_Hf": 0.71}}, "Si_O_Si_bridges": 46, "oxygens_on_one_Si": 4, "O_O_bonds": 0}, "structure_from_the_learned_potentials": {"cell_angstrom": [10.5, 10.5, 30.0], "elements": "O Si O Si O O Si Si O Si O Si O O O O Si O O O O Si Si O O O Si O O O O O Si O O O O Si O O O O Si O O Si Si Si O O O Si O O Si O O O O O O Si Si O O O O O Si Si Si Si O O O O O Hf O Hf O Hf O O O O Hf O O O Hf O O O Hf Hf O O O O O Hf O O O Hf O O O O O Hf Hf Hf Hf Hf Hf O O Hf O O O O Hf Hf O Hf O O Hf O Hf O O O O Hf Hf Hf O O O O O P O P O P Zr O O Zr O O O O Zr O O O O O P Zr O O O O", "tags": "11000111100000111010100001100110101010001001010000001100100111111111110012121112111122121221121111122122122212211212212221221212222211112212121111111111111111111111111111", "positions_angstrom": [[0.737, 8.086, 12.918], [6.853, 2.391, 11.268], [5.775, 4.204, 5.598], [0.482, 7.724, 6.241], [7.397, 4.171, 7.608], [2.908, 3.702, 9.996], [5.438, 0.051, 10.599], [2.129, 8.557, 12.378], [6.702, 3.596, 12.33], [7.151, 4.893, 6.161], [1.87, 5.605, 8.477], [2.647, 4.184, 8.487], [4.549, 8.046, 6.499], [10.038, 4.964, 7.473], [7.0, 2.758, 9.7], [6.982, 5.516, 10.802], [6.264, 6.672, 9.941], [0.224, 9.252, 5.697], [7.5, 7.732, 9.845], [6.677, 8.81, 7.612], [5.541, 1.467, 11.371], [1.114, 0.074, 6.15], [10.056, 5.0, 5.842], [2.691, 8.866, 8.402], [0.391, 0.531, 7.518], [1.304, 4.707, 11.847], [2.67, 3.855, 11.57], [0.072, 7.45, 7.817], [1.223, 1.496, 5.368], [10.235, 5.848, 10.0], [0.214, 1.245, 12.238], [8.544, 4.627, 5.337], [2.816, 9.735, 9.728], [0.797, 4.043, 5.361], [2.576, 2.304, 12.186], [3.434, 2.932, 5.652], [6.839, 10.236, 9.868], [5.918, 7.465, 7.13], [4.088, 4.281, 7.752], [10.306, 6.548, 5.359], [2.251, 10.212, 12.858], [8.363, 1.619, 7.703], [0.286, 5.98, 8.497], [10.141, 3.239, 10.536], [2.669, 10.062, 6.203], [7.507, 4.99, 12.242], [9.507, 0.617, 8.325], [7.537, 9.067, 8.958], [5.611, 6.534, 8.422], [2.092, 7.518, 6.189], [8.942, 9.605, 8.43], [4.738, 3.371, 6.555], [8.222, 1.688, 11.754], [9.819, 0.888, 9.849], [7.131, 2.637, 8.092], [1.788, 3.089, 7.615], [9.11, 4.882, 12.157], [5.706, 2.26, 7.326], [6.842, 6.506, 6.193], [5.077, 7.1, 10.968], [4.259, 10.451, 9.513], [9.682, 1.799, 11.123], [4.851, 8.029, 12.258], [3.416, 7.765, 12.97], [1.49, 9.127, 15.591], [2.435, 8.574, 10.801], [3.729, 0.82, 18.778], [1.933, 0.482, 10.327], [1.748, 0.947, 11.868], [10.339, 4.719, 11.151], [1.808, 2.898, 5.977], [3.081, 8.616, 6.837], [10.495, 7.5, 16.759], [2.085, 8.998, 24.659], [9.296, 7.42, 19.972], [5.585, 8.996, 24.655], [10.421, 2.532, 19.585], [7.474, 6.796, 20.626], [6.177, 8.291, 20.444], [3.836, 2.599, 24.221], [2.386, 8.143, 20.966], [1.717, 8.302, 17.617], [2.134, 0.402, 21.049], [2.486, 2.936, 19.982], [3.838, 4.068, 22.83], [7.337, 4.067, 22.839], [5.473, 4.832, 19.058], [2.094, 6.555, 24.603], [7.803, 1.639, 19.609], [0.335, 4.071, 22.842], [7.334, 2.594, 24.226], [5.991, 8.013, 13.426], [4.684, 4.909, 17.115], [9.084, 6.554, 24.61], [3.97, 1.71, 20.577], [0.761, 7.215, 20.715], [2.678, 1.862, 14.91], [7.333, 5.737, 13.713], [9.792, 4.696, 18.33], [2.089, 3.747, 24.651], [7.339, 1.342, 22.639], [8.578, 3.452, 19.517], [3.843, 6.596, 22.645], [0.327, 1.345, 22.644], [9.193, 10.279, 20.943], [5.588, 5.186, 23.127], [0.333, 9.317, 22.845], [7.338, 6.595, 22.648], [3.878, 6.055, 19.328], [3.834, 9.316, 22.838], [9.083, 3.746, 24.659], [0.405, 0.606, 20.183], [3.813, 3.346, 14.236], [3.836, 7.848, 24.232], [7.662, 9.887, 16.569], [0.335, 7.85, 24.239], [9.085, 5.186, 23.135], [9.068, 9.312, 15.298], [5.586, 1.302, 24.591], [7.335, 7.847, 24.235], [3.834, 1.342, 22.639], [8.196, 9.318, 18.348], [7.337, 9.314, 22.841], [5.586, 6.552, 24.605], [9.25, 6.566, 18.061], [0.334, 2.598, 24.229], [1.613, 5.384, 20.952], [5.586, 10.43, 23.122], [0.337, 6.597, 22.653], [9.083, 8.998, 24.663], [2.084, 10.434, 23.128], [5.582, 3.744, 24.652], [4.24, 7.448, 20.605], [8.498, 4.067, 15.121], [5.192, 3.174, 20.022], [7.27, 6.07, 18.793], [2.083, 1.306, 24.596], [9.083, 10.434, 23.129], [7.287, 10.315, 19.958], [2.088, 5.187, 23.129], [2.228, 4.492, 17.469], [9.081, 1.304, 24.602], [5.486, 2.898, 15.045], [5.717, 5.698, 20.985], [3.563, 9.866, 16.864], [5.994, 9.251, 14.427], [5.837, 10.217, 18.083], [4.325, 10.049, 18.215], [0.992, 6.722, 18.787], [3.26, 5.332, 16.701], [7.093, 3.032, 16.188], [6.18, 8.66, 15.826], [2.967, 6.824, 16.756], [2.881, 10.456, 15.052], [5.523, 0.29, 20.953], [9.73, 6.165, 14.372], [4.57, 9.852, 14.311], [3.856, 4.37, 12.492], [1.333, 4.265, 19.286], [4.971, 9.536, 11.73], [7.859, 1.334, 16.492], [8.039, 6.28, 16.187], [3.126, 4.89, 15.211], [6.989, 10.319, 14.171], [8.424, 5.588, 14.89], [10.388, 8.081, 14.804], [0.884, 9.719, 18.766], [7.077, 3.688, 18.04], [3.849, 8.766, 18.915], [8.719, 4.892, 20.945]]}, "structure_after_r2SCAN": {"cell_angstrom": [10.5, 10.5, 30.0], "elements": "O Si O Si O O Si Si O Si O Si O O O O Si O O O O Si Si O O O Si O O O O O Si O O O O Si O O O O Si O O Si Si Si O O O Si O O Si O O O O O O Si Si O O O O O Si Si Si Si O O O O O Hf O Hf O Hf O O O O Hf O O O Hf O O O Hf Hf O O O O O Hf O O O Hf O O O O O Hf Hf Hf Hf Hf Hf O O Hf O O O O Hf Hf O Hf O O Hf O Hf O O O O Hf Hf Hf O O O O O P O P O P Zr O O Zr O O O O Zr O O O O O P Zr O O O O", "tags": "11000111100000111010100001100110101010001001010000001100100111111111110012121112111122121221121111122122122212211212212221221212222211112212121111111111111111111111111111", "positions_angstrom": [[0.687, 8.141, 13.015], [6.875, 2.387, 11.27], [5.775, 4.204, 5.598], [0.482, 7.724, 6.241], [7.397, 4.171, 7.608], [2.914, 3.729, 10.01], [5.456, 0.01, 10.661], [2.065, 8.579, 12.413], [6.74, 3.586, 12.337], [7.151, 4.893, 6.161], [1.87, 5.605, 8.477], [2.647, 4.184, 8.487], [4.549, 8.046, 6.499], [10.038, 4.964, 7.473], [7.004, 2.769, 9.697], [6.921, 5.591, 10.936], [6.243, 6.689, 9.965], [0.224, 9.252, 5.697], [7.507, 7.71, 9.813], [6.677, 8.81, 7.612], [5.564, 1.458, 11.37], [1.114, 0.074, 6.15], [10.056, 5.0, 5.842], [2.691, 8.866, 8.402], [0.391, 0.531, 7.518], [1.309, 4.717, 11.85], [2.689, 3.877, 11.602], [0.072, 7.45, 7.817], [1.223, 1.496, 5.368], [10.234, 5.847, 9.994], [0.245, 1.245, 12.229], [8.544, 4.627, 5.337], [2.798, 9.716, 9.754], [0.797, 4.043, 5.361], [2.595, 2.324, 12.217], [3.434, 2.932, 5.652], [6.848, 10.21, 9.895], [5.918, 7.465, 7.13], [4.088, 4.281, 7.752], [10.306, 6.548, 5.359], [2.285, 10.218, 12.889], [8.363, 1.619, 7.703], [0.286, 5.98, 8.497], [10.12, 3.255, 10.558], [2.669, 10.062, 6.203], [7.518, 5.004, 12.332], [9.507, 0.617, 8.325], [7.537, 9.067, 8.958], [5.611, 6.534, 8.422], [2.092, 7.518, 6.189], [8.942, 9.605, 8.43], [4.738, 3.371, 6.555], [8.239, 1.665, 11.736], [9.855, 0.904, 9.834], [7.131, 2.637, 8.092], [1.788, 3.089, 7.615], [9.117, 4.943, 12.168], [5.706, 2.26, 7.326], [6.842, 6.506, 6.193], [5.009, 7.177, 10.899], [4.287, 10.345, 9.571], [9.706, 1.796, 11.126], [4.806, 7.999, 12.274], [3.35, 7.742, 12.934], [1.556, 9.052, 15.716], [2.301, 8.588, 10.812], [3.906, 0.699, 18.949], [1.996, 0.522, 10.348], [1.792, 0.954, 11.903], [10.34, 4.734, 11.168], [1.808, 2.898, 5.977], [3.081, 8.616, 6.837], [10.604, 7.379, 16.896], [2.257, 8.831, 24.84], [9.421, 7.28, 20.177], [5.757, 8.829, 24.836], [10.559, 2.42, 19.769], [7.6, 6.641, 20.815], [6.31, 8.14, 20.621], [4.008, 2.431, 24.402], [2.515, 7.993, 21.164], [1.818, 8.195, 17.77], [2.3, 0.254, 21.219], [2.635, 2.781, 20.152], [4.01, 3.901, 23.012], [7.509, 3.9, 23.02], [5.607, 4.694, 19.225], [2.266, 6.388, 24.785], [7.976, 1.481, 19.693], [0.507, 3.904, 23.024], [7.506, 2.427, 24.407], [5.922, 7.827, 13.446], [4.798, 4.794, 17.28], [9.256, 6.387, 24.792], [4.136, 1.555, 20.766], [0.895, 7.061, 20.906], [2.808, 1.773, 14.95], [7.399, 5.649, 13.854], [9.921, 4.59, 18.486], [2.261, 3.58, 24.832], [7.511, 1.174, 22.821], [8.719, 3.333, 19.651], [4.015, 6.429, 22.826], [0.499, 1.178, 22.826], [9.361, 10.142, 21.114], [5.76, 5.018, 23.308], [0.505, 9.149, 23.027], [7.51, 6.427, 22.83], [4.013, 5.928, 19.514], [4.006, 9.149, 23.02], [9.255, 3.578, 24.84], [0.575, 0.499, 20.368], [3.873, 3.303, 14.283], [4.008, 7.68, 24.413], [7.657, 9.72, 16.741], [0.507, 7.682, 24.42], [9.257, 5.019, 23.316], [9.093, 9.186, 15.479], [5.758, 1.135, 24.772], [7.507, 7.679, 24.416], [4.006, 1.174, 22.821], [8.312, 9.151, 18.474], [7.509, 9.146, 23.022], [5.758, 6.385, 24.786], [9.377, 6.467, 18.24], [0.505, 2.431, 24.41], [1.75, 5.234, 21.11], [5.758, 10.263, 23.303], [0.509, 6.43, 22.835], [9.255, 8.83, 24.844], [2.256, 10.266, 23.309], [5.754, 3.577, 24.833], [4.369, 7.312, 20.79], [8.56, 3.943, 15.223], [5.339, 3.029, 20.181], [7.412, 5.928, 18.964], [2.255, 1.139, 24.777], [9.255, 10.267, 23.31], [7.478, 10.183, 20.137], [2.26, 5.02, 23.31], [2.349, 4.377, 17.638], [9.253, 1.136, 24.783], [5.554, 2.896, 15.074], [5.87, 5.53, 21.154], [3.64, 9.789, 17.01], [6.033, 9.064, 14.468], [5.93, 10.005, 18.192], [4.419, 9.906, 18.361], [1.102, 6.648, 18.952], [3.373, 5.219, 16.867], [7.127, 2.934, 16.306], [6.255, 8.469, 15.858], [3.08, 6.712, 16.918], [2.957, 10.364, 15.194], [5.704, 0.156, 21.109], [9.804, 6.058, 14.486], [4.598, 9.671, 14.429], [3.867, 4.389, 12.541], [1.475, 4.104, 19.466], [4.998, 9.534, 11.831], [7.773, 1.175, 16.55], [8.142, 6.147, 16.329], [3.228, 4.781, 15.372], [7.027, 10.092, 14.105], [8.51, 5.468, 15.022], [10.439, 8.001, 14.958], [1.017, 9.644, 18.91], [7.19, 3.554, 18.169], [3.924, 8.633, 19.06], [8.869, 4.729, 21.105]]}, "run_times": ["melt and quench of 2 cells with the learned potential PET-MAD, 64 runs (170 atoms): 2,089 to 5,265 s each on 4 vCPUs (AMD EPYC, Intel Xeon).", "r²SCAN relaxation, 128 runs (170 atoms): 126 to 1,198 s each on 16 vCPUs (AMD EPYC, Intel Xeon).", "HSE06 single point, 4 runs (170 atoms): 763 to 935 s each on 16 vCPUs (Intel Xeon)."]}